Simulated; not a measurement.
{"formula": "Ni9Si2Sb", "space_group": "P4/mmm", "property": "relaxed structure and formation energy", "method": {"name": "r²SCAN", "program": "dft", "known_error": "On alloys and other crystals with few anions or none in our tests, it missed measured formation enthalpies by 0.05 eV per atom and volumes by 1.5% on average. Its competing phases and elements may have used any of our builds. Put on one zero, their energies agreed within 0.13 meV per atom in nine of ten, but about one magnetic run in fifty ended in another state."}, "notes": ["A learned potential took the relaxation's first steps, and DFT finished it. No distortion of lower symmetry was looked for, except any that an order of spins or orbitals brings, so the crystal may be unstable against one.", "The values with spin–orbit coupling rest on a further run, with no atom moved. All the others leave it out.", "The hull is built from a list of measured and predicted phases of these elements, in the same method. Most of those were relaxed by a learned potential and then loosely by DFT, which in a few left the potential's cell as it was.", "In our tests the cohesive energies of 22 transition metals missed by 0.4 eV per atom on average, and a compound carries its elements' errors in proportion.", "The states at the Fermi level are averaged over about 0.1 eV.", "A label such as Ni1 counts that element's sites, in the structure's order.", "The formation energy is relative to ferromagnetic fcc Ni, diamond Si and rhombohedral Sb.", "Our list of phases has no other structure of this formula, so none was compared."], "values": {"formation_energy_eV_per_atom": -0.307, "energy_above_hull_meV_per_atom": 27, "cohesive_energy_eV_per_atom": 4.79, "band_gap_eV": 0.0, "states_at_fermi_level_per_eV_per_atom": 0.33, "unenhanced_sommerfeld_coefficient_mJ_per_K2_per_mol_of_atoms": 0.78, "density_g_per_cm3": 8.79, "volume_Å3_per_atom": 11.12, "magnetic_order": "none", "formation_energy_with_spin_orbit_eV_per_atom": -0.306, "band_gap_with_spin_orbit_eV": 0.0, "states_at_fermi_level_with_spin_orbit_per_eV_per_atom": 0.33, "dimensions_of_bonding": 3, "is_polar": false, "nearest_neighbours_Å": {"Ni–Ni": 2.44, "Ni–Si": 2.44, "Ni–Sb": 2.51}, "neighbours": {"Ni1": "4 Sb at 2.51 Å and 8 Ni at 2.62 Å [cuboctahedron]", "Ni2": "4 Si at 2.44 Å and 8 Ni (4 at 2.45 and 4 at 2.51 Å) [cuboctahedron]", "Ni3": "8 Ni (4 at 2.44 and 4 at 2.45 Å) and 4 Si at 2.51 Å [cuboctahedron]", "Ni4": "8 Ni (2 at 2.44, 4 at 2.51 and 2 at 2.62 Å), 2 Si at 2.45 Å and 2 Sb at 2.62 Å [cuboctahedron]", "Si": "12 Ni (4 at 2.44, 4 at 2.45 and 4 at 2.51 Å) [cuboctahedron]", "Sb": "12 Ni (4 at 2.51 and 8 at 2.62 Å) [cuboctahedron]"}, "shortest_distances_of_other_pairs_Å": {"Si–Si": 3.35, "Sb–Sb": 3.56, "Si–Sb": 3.6}, "lowest_mixture_of_other_formulas": [{"formula": "Ni3Si", "space_group": "Pm-3m", "share_of_atoms": 0.667, "formation_energy_eV_per_atom": -0.437, "structure_is_from": "the Materials Project"}, {"formula": "NiSb", "space_group": "P6_3/mmc", "share_of_atoms": 0.167, "formation_energy_eV_per_atom": -0.255, "structure_is_from": "the Materials Project"}, {"formula": "Ni", "share_of_atoms": 0.167}], "energy_above_that_mixture_meV_per_atom": 27}, "structure": {"cell": {"a": 3.556, "c": 10.554}, "sites": [["Ni", "1a", 0, 0, 0], ["Ni", "2e", 0, 0.5, 0.5], ["Ni", "2g", 0, 0, 0.34], ["Ni", "4i", 0, 0.5, 0.1821], ["Si", "2h", 0.5, 0.5, 0.3413], ["Sb", "1c", 0.5, 0.5, 0]], "relaxed_in": "r²SCAN", "before_relaxation": {"source": "a calculated one from the Alexandria database", "space_group": "P4/mmm", "cell": {"a": 3.596, "c": 10.677}, "sites": [["Ni", "1a", 0, 0, 0], ["Ni", "2e", 0, 0.5, 0.5], ["Ni", "2g", 0, 0, 0.3402], ["Ni", "4i", 0, 0.5, 0.1822], ["Si", "2h", 0.5, 0.5, 0.3411], ["Sb", "1c", 0.5, 0.5, 0]]}}, "notes_on_the_results": {"notes": ["The relaxed crystal is itself among the listed phases, one from Alexandria.", "No lower state came from starting with parallel or opposed spins."]}, "run_times": {"relaxation_and_ground_state": ["The learned potential PET-OMat, first guess at the structure, which DFT may not use (12 atoms): 10 s on 4 vCPUs (Intel Xeon).", "r²SCAN single point, 2 runs (12 atoms): 23 s (100 k-points, spin-polarised) and 24 s (726 k-points) on 4 vCPUs (Intel Xeon).", "r²SCAN relaxation (12 atoms, 288 k-points, 6 steps): 16 s on 4 vCPUs (AMD EPYC 9R45).", "r²SCAN single point, 9 runs (12 atoms, 256 k-points, light settings): from 11 s to 44 s (spin-polarised) on 4 vCPUs (AMD EPYC), summing to 3.9 min.", "r²SCAN single point (24 atoms, 128 k-points, spin-polarised, light settings): 23 s on 16 vCPUs (AMD EPYC).", "r²SCAN single point with band energies (12 atoms, 324 k-points, bands at 164 k-points): 3 s on one H100 GPU.", "r²SCAN single point with density of states (12 atoms, 128 k-points, 1,024-point k-mesh for the density of states): 13 s on 4 vCPUs (AMD EPYC).", "r²SCAN+SOC single point with density of states (12 atoms, 128 k-points, 1,024-point k-mesh for the density of states): 57 s on 4 vCPUs (AMD EPYC).", "Together these used 31 vCPU-minutes and 3 s of an H100."]}}